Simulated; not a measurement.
{"formula": "RbMgNpTe3", "space_group": "Cmcm", "property": "electric field gradients and quadrupole couplings", "method": {"name": "r²SCAN+rVV10", "program": "dft", "known_error": "In our tests on 74 crystals, none a known magnet or with a U, 83 quadrupole couplings lay typically 10% from the measured ones, but small ones can be far off, and in four salts with nearly degenerate d orbitals Fe's Mössbauer splittings were mostly 1.6 to 3 times too large."}, "notes": ["The gradients are for atoms at rest. Vzz is the tensor's principal value of largest size. A coupling is the size of eQVzz/h, for the isotope's tabulated quadrupole moment Q (Stone, IAEA, INDC(NDS)-0833, 2021). A site's number counts its element's sites in the structure's order.", "Spin–orbit coupling is left out, which can move the gradients at and beside Np and Te. In our tests it moved some heavy elements' by next to nothing, and Bi's in Bi₂Se₃ by over half.", "The gradients are those of the magnetic state, whose order, uneven filling of the orbitals or slight distortion can give a site a gradient or an asymmetry that the structure's symmetry forbids. Where it makes a site's atoms differ, the largest is given. An NQR line leaves out the hyperfine field of that order, which would split it.", "The remaining notes are on the crystal's structure and ground state.", "A partly filled 5f shell has several states in r²SCAN, and a calculation can end in one that is up to 0.1 eV per atom above the lowest, with another gap and another ranking of the magnetic orders.", "The ground state's moments on neptunium are the spins alone, without the orbital moments that spin–orbit coupling brings. The real moments on neptunium, and their order, may be quite different, or they may vanish.", "The ground state's two gaps alone don't show whether spin–orbit coupling has inverted the bands.", "With moments on an open 5f shell, the gap in r²SCAN+rVV10 was typically one to two thirds of HSE06's in our tests, both without spin–orbit coupling, which may narrow them.", "With spin–orbit coupling a gap in r²SCAN+rVV10 is usually too narrow, unless the bands are inverted, so it needn't be nearer the real one than the gap without.", "r²SCAN+rVV10 can choose the wrong magnetic order, or give one to a crystal that really has none."], "caution": "The crystal's structure or ground state is in some doubt; see the notes after the results.", "structure": {"cell": {"a": 4.599, "b": 15.884, "c": 12.049}, "sites": [["Rb", "4c", 0, 0.2528, 0.25], ["Mg", "4c", 0, 0.5372, 0.25], ["Np", "4a", 0, 0, 0], ["Te", "4c", 0, 0.9324, 0.25], ["Te", "8f", 0, 0.3692, 0.5576]], "relaxed_in": "r²SCAN+rVV10", "starting_structure": "a calculated one from the Open Quantum Materials Database"}, "values": {"sites": {"Rb": {"Vzz_1e21_V_per_m2": 0.29, "asymmetry": 0.14, "isotope": "87Rb", "quadrupole_coupling_size_MHz": 0.934, "highest_NQR_line_MHz": 0.469}, "Mg": {"Vzz_1e21_V_per_m2": -0.95, "asymmetry": 0.16, "Vzz_axis": "along c", "isotope": "25Mg", "quadrupole_coupling_size_MHz": 4.58, "highest_NQR_line_MHz": 1.37}, "Np": {"Vzz_1e21_V_per_m2": null}, "Te1": {"Vzz_1e21_V_per_m2": 9.28, "asymmetry": 0.54}, "Te2": {"Vzz_1e21_V_per_m2": 11.3, "asymmetry": 0.06}}}, "ground_state": {"method": "r²SCAN+rVV10", "program": "dft", "energy_above_hull_meV_per_atom": 12, "magnetic_order": "ferromagnetic", "kind_of_order_is_decided_in_this_method": false}, "notes_on_the_results": {"notes": ["In 10²¹ V/m², Vzz comes out as +12.3 (asymmetry 0.59) at Np. That isn't given as a value, since the f shell may be partly filled, and this calculation can't be relied on for which of its orbitals are filled.", "The remaining notes are on the crystal's structure and ground state.", "The magnetic order is undecided, since the lowest states are too close to rank with confidence.", "The gap depends on the order: in r²SCAN+rVV10 and on the same k-points, another state, with opposed spins and no net moment, has a gap that is 0.07 eV wider."]}, "run_times": {"this_property": ["r²SCAN+rVV10 single point with electric field gradients (12 atoms, 96 k-points, spin-polarised): 95 s on 16 vCPUs (Intel Xeon)."]}}